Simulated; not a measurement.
{"formula": "Ba5Bi5O13", "space_group": "C2", "property": "elastic stiffness", "method": {"name": "r²SCAN, from the stresses under small strains with the atoms relaxed, at 0 K", "program": "dft", "known_error": "In our tests of r²SCAN on semiconductors and insulators without moments, the bulk modulus was typically 6% from the measured one (167 crystals), and the shear modulus 4%, mostly too high (57)."}, "notes": ["The values leave out spin–orbit coupling."], "caution": "Some of these results are doubtful; see the notes after them.", "values": {"bulk_modulus_GPa": null, "shear_modulus_GPa": null, "young_modulus_GPa": null, "poisson_ratio": null, "elastically_stable": null, "elastic_constants_GPa": null, "density_g_per_cm3": 7.66}, "structure": {"cell": {"a": 11.173, "b": 5.968, "c": 25.743, "beta": 101.4}, "sites": [["Ba", "4c", 0.0409, 0.0575, 0.1513], ["Ba", "4c", 0.0745, 0.4607, 0.649], ["Ba", "4c", 0.148, 0.9033, 0.4594], ["Ba", "4c", 0.1572, 0.6026, 0.954], ["Ba", "4c", 0.2214, 0.5, 0.2501], ["Bi", "2a", 0, 0.1009, 0], ["Bi", "2b", 0, 0.4258, 0.5], ["Bi", "4c", 0.0746, 0.9826, 0.3012], ["Bi", "4c", 0.1177, 0.5221, 0.8006], ["Bi", "4c", 0.1906, 0.5795, 0.1029], ["Bi", "4c", 0.2265, 0.9309, 0.6059], ["O", "4c", -0.0001, 0.7844, 0.2344], ["O", "4c", 0.0137, 0.2747, 0.2442], ["O", "4c", 0.0883, 1.0002, 0.6683], ["O", "4c", 0.0295, 0.5971, 0.1326], ["O", "4c", 0.1224, 0.8679, 0.0427], ["O", "4c", 0.0773, 0.7048, 0.551], ["O", "4c", 0.1483, 0.2106, 0.5679], ["O", "4c", 0.1074, 0.1165, 0.9423], ["O", "4c", 0.1608, 0.4023, 0.4544], ["O", "4c", 0.1262, 0.3662, 0.039], ["O", "4c", 0.2483, 0.7941, 0.8442], ["O", "4c", 0.1339, 0.6541, 0.3439], ["O", "4c", 0.2302, 0.5102, 0.7432]], "relaxed_in": "r²SCAN", "starting_structure": "a calculated one from the Materials Project"}, "ground_state": {"method": "r²SCAN", "program": "dft", "energy_above_hull_meV_per_atom": 57, "magnetic_order": "none"}, "notes_on_the_results": {"notes": ["A strain of about 1% moves atoms by up to 0.60 Å, too far for the stresses to be taken as linear in it, so there are no reliable elastic constants. The crystal is very soft along that motion, or unstable. Atoms of the site O9, counting that element's sites in the structure's order, move furthest, one of them roughly along [2−21], under the strain ε₂ = +1%, ε₄ = −1.5% (x along a and y in the plane of a and b).", "A linear fit to the stresses all the same gives, in GPa, C₁₁ = 83.6, C₁₂ = 46.6, C₁₃ = 16.5, C₂₂ = 88.5, C₂₃ = 41.6, C₃₃ = 78.5, C₄₄ = 10.5, C₅₅ = 21.4, C₆₆ = 21.7, C₁₅ = 6.4, C₂₅ = 9.8, C₃₅ = −0.8, C₄₆ = −14.6 (atoms relaxed under strains of about 1%, x along a and y in the plane of a and b). Hill's mean of those gives a bulk modulus of 49.4 GPa and a shear modulus of 11.3 GPa. These numbers may be far off, and don't count as results.", "The remaining notes are on the crystal's structure and ground state.", "The crystal's relaxation moved far from the starting structure.", "The ground state's band edges weren't searched for again with spin–orbit coupling, so its gap with that may be too wide.", "At its size, the gap in r²SCAN is typically 20 to 40% too narrow, by our tests, and can be under half the real one."]}, "run_times": {"this_property": ["r²SCAN relaxation in a fixed cell for the elastic constants, 5 runs (46 atoms, 80 k-points): from 4.9 min (9 steps) to 13 min (16 steps) on 16 vCPUs, summing to 45 min.", "r²SCAN relaxation in a fixed cell for the elastic constants, 3 runs (46 atoms, 80 k-points): from 16 s (11 steps) to 36 s (18 steps) on one H100 GPU, summing to 81 s.", "Together these used 12 vCPU-hours and 81 s of an H100."]}}